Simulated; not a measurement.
{"formula": "SrTiIr2Al", "space_group": "I-4m2", "property": "relaxed structure and formation energy", "method": {"name": "r²SCAN", "program": "our DFT code", "known_error": "On alloys and other crystals with few anions or none in our tests, it missed measured formation enthalpies by 0.05 eV per atom and volumes by 1.5% on average. Its competing phases and elements may have used any of our builds. Put on one zero, their energies agreed within 0.13 meV per atom in nine of ten, but about one magnetic run in fifty ended in another state."}, "notes": ["A learned potential took the relaxation's first steps, and DFT finished it. No distortion of lower symmetry was looked for, except any that an order of spins or orbitals brings, so the crystal may be unstable against one.", "The values with spin–orbit coupling rest on a further run, with no atom moved. All the others leave it out. In our tests on six compounds, our DFT code and VASP differed by 0.01 eV per atom on average in the coupling's effect on the formation energy.", "The hull is built from a list of measured and predicted phases of these elements, in the same method. Most of those were relaxed by a learned potential and then loosely by DFT, which in a few left the potential's cell as it was.", "In our tests the cohesive energies of 22 transition metals missed by 0.4 eV per atom on average, and a compound carries its elements' errors in proportion.", "The states at the Fermi level are averaged over about 0.1 eV.", "Our list of phases has no other structure of this formula, so none was compared."], "values": {"formation_energy_eV_per_atom": -0.778, "energy_above_hull_meV_per_atom": 85, "cohesive_energy_eV_per_atom": 5.64, "band_gap_eV": 0.0, "states_at_fermi_level_per_eV_per_atom": 0.49, "unenhanced_sommerfeld_coefficient_mJ_per_K2_per_mol_of_atoms": 1.17, "density_g_per_cm3": 9.34, "volume_Å3_per_atom": 19.45, "magnetic_order": "none", "formation_energy_with_spin_orbit_eV_per_atom": -0.761, "band_gap_with_spin_orbit_eV": 0.0, "states_at_fermi_level_with_spin_orbit_per_eV_per_atom": 0.54, "dimensions_of_bonding": 3, "is_polar": false, "nearest_neighbours_Å": {"Ir–Al": 2.55, "Ti–Ir": 2.55, "Sr–Ir": 3.24}, "neighbours": {"Sr": "8 Ir at 3.24 Å, 4 Ti at 3.48 Å and 4 Al at 3.48 Å", "Ti": "4 Ir at 2.55 Å, 4 Al at 2.96 Å and 4 Sr at 3.48 Å [distorted cuboctahedron]", "Ir": "2 Ti at 2.55 Å, 2 Al at 2.55 Å, 1 Ir at 2.65 Å and 4 Sr at 3.24 Å", "Al": "4 Ir at 2.55 Å, 4 Ti at 2.96 Å and 4 Sr at 3.48 Å [distorted cuboctahedron]"}, "lowest_mixture_of_other_formulas": [{"formula": "Ir2TiAl", "space_group": "I4/mmm", "share_of_atoms": 0.8, "formation_energy_eV_per_atom": -1.078, "structure_is_from": "OQMD"}, {"formula": "Sr", "share_of_atoms": 0.2}], "energy_above_that_mixture_meV_per_atom": 85}, "structure": {"cell": {"a": 4.184, "c": 11.112}, "sites": [["Sr", "2a", 0, 0, 0], ["Ti", "2c", 0, 0.5, 0.25], ["Ir", "4e", 0, 0, 0.381], ["Al", "2d", 0, 0.5, 0.75]], "relaxed_in": "r²SCAN", "before_relaxation": {"source": "a calculated one from the Alexandria database", "space_group": "I-4m2", "cell": {"a": 4.209, "c": 11.161}, "sites": [["Sr", "2a", 0, 0, 0], ["Ti", "2c", 0, 0.5, 0.25], ["Ir", "4e", 0, 0, 0.3808], ["Al", "2d", 0, 0.5, 0.75]]}}, "notes_on_the_results": {"notes": ["The formation energy is relative to fcc Sr (ferromagnetic in r²SCAN, unlike the real metal; the moments lower that metal by about 8 meV per Sr atom), ω-Ti (lower in r²SCAN than its usual form), fcc Ir and fcc Al.", "No lower state came from starting with parallel or opposed spins."]}, "run_times": {"relaxation_and_ground_state": ["The learned potential PET-MAD, first guess at the structure, which DFT may not use (5 atoms): 13 s on 4 vCPUs (AMD EPYC).", "Our DFT code, r²SCAN single point, 10 runs: from 6 s (5 atoms, 392 k-points, light settings) to 42 s (10 atoms, 196 k-points, spin-polarised, light settings) on 4 vCPUs, summing to 2.8 min.", "Our DFT code, r²SCAN single point (10 atoms, 288 k-points, spin-polarised, light settings): 18 s on 16 vCPUs (AMD EPYC).", "Our DFT code, r²SCAN relaxation (5 atoms, 400 k-points, 5 steps): 15 s on 4 vCPUs (Intel Xeon).", "Our DFT code, r²SCAN single point with band energies (5 atoms, 512 k-points, bands at 187 k-points): 24 s on 4 vCPUs (Intel Xeon).", "Our DFT code, r²SCAN single point with density of states (5 atoms, 243 k-points, 1,944-point k-mesh for the density of states): 15 s on 4 vCPUs (AMD EPYC).", "Our DFT code, r²SCAN+SOC single point with density of states (5 atoms, 243 k-points, 1,944-point k-mesh for the density of states): 14 s on 16 vCPUs (AMD EPYC).", "Together these used 24 vCPU-minutes."]}}